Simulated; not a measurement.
{"formula": "CaP", "space_group": "P-62m", "property": "electric field gradients and quadrupole couplings", "method": {"name": "r²SCAN", "program": "dft", "known_error": "In our tests on 74 crystals, 83 quadrupole couplings of various elements lay typically 10% from the measured ones, and within 25% four times in five, though small ones can be far off."}, "notes": ["The gradients are for atoms at rest. Vzz is the tensor's principal value of largest size. A coupling is the size of eQVzz/h, for the isotope's tabulated quadrupole moment Q (Stone, IAEA, INDC(NDS)-0833, 2021). A site's number counts its element's sites in the structure's order."], "values": {"sites": {"Ca1": {"Vzz_1e21_V_per_m2": -1.0, "asymmetry": 0.16, "Vzz_axis": "along c", "isotope": "43Ca", "quadrupole_coupling_size_MHz": 0.985, "highest_NQR_line_MHz": 0.211}, "Ca2": {"Vzz_1e21_V_per_m2": -1.14, "asymmetry": 0.34, "Vzz_axis": "along c", "isotope": "43Ca", "quadrupole_coupling_size_MHz": 1.12, "highest_NQR_line_MHz": 0.238}, "P1": {"Vzz_1e21_V_per_m2": 11.2, "asymmetry": 0.0}, "P2": {"Vzz_1e21_V_per_m2": 12.4, "asymmetry": 0.0}}}, "structure": {"cell": {"a": 7.636, "c": 5.725}, "sites": [["Ca", "3f", 0.3083, 0, 0], ["Ca", "3g", 0.6428, 0, 0.5], ["P", "2e", 0, 0, 0.3042], ["P", "4h", "1/3", "2/3", 0.2008]], "relaxed_in": "r²SCAN", "starting_structure": "a calculated one from the Materials Project"}, "ground_state": {"method": "r²SCAN", "program": "dft", "energy_above_hull_meV_per_atom": 0, "magnetic_order": "none"}, "notes_on_the_results": {"notes": ["The remaining notes are on the crystal's structure and ground state.", "At its size, the gap in r²SCAN is typically 20 to 40% too narrow, by our tests, and can be under half the real one."]}, "run_times": {"this_property": ["r²SCAN single point with electric field gradients (12 atoms, 175 k-points): 12 s on 4 vCPUs (Intel Xeon)."]}}